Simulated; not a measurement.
{"series": "Selective deposition: MoCl₅ [molybdenum pentachloride] on a layer of each inhibitor on bare Ta(110)", "what_changes": "the inhibitor", "about": "These values are gathered from the members' own records, and the series may have further members that aren't given here. A pair of members is compared in the methods that have both. The methods disagree on it if two put it in opposite orders, each by more than any stated margin, and it's otherwise too close to tell if one is within that margin. Signs are counted likewise. A percentage is null where the mean size is within the margin. Agreement between methods doesn't show that they're right.", "quantities": [{"quantity": "the whole precursor's adsorption energy on the full layer, in eV", "methods_and_checks": ["Plane-wave PAW DFT on slabs in the DFT code. Learned potentials proposed the structures, r²SCAN+rVV10 converged them, and any other method is a single point on those. Energies have no zero-point terms. Each member has the fastest of its searched reactions, by transition-state theory at 250 °C and 10 Pa, so the sort can change along the series. A product can fall back until its by-product leaves, or until a further step uses it up, which is assumed to take a second. An H atom that splits off an arriving molecule on a metal is assumed not to return. The layer is one packing in a small periodic cell, on an ideal slab, and a missing molecule repeats in every cell. A real layer has a range of gaps, and boundaries and dirt, and can spread aside to make room. A co-reactant can also change it, as by hydrolysing a silane's remaining ligands. So these numbers don't say whether a real film grows. No barrier in a layer has been checked against a measurement. Forty cases on layers were searched again, from another seed and with twice the effort. In r²SCAN+rVV10, 76 bound states moved by 0.06 eV on average (5% of the binding), and three were lower by 0.2 to 0.9 eV. 126 reactions' tops moved by 0.15 eV (13% of their mean distance from the gas's level): 12 were lower by 0.2 to 1.3 eV, and 14 higher by 0.2 to 1.0. So the fastest rate at 250 °C moved over a hundredfold on 17 of 75 faces. Both searches share their potentials and their rules for sites, and can miss the same path. These are calculated steps on ideal slabs, and no forecast of whether or where a film grows, even where the methods agree. A rule that we built on such steps called 22 of 50 published cases of selective deposition rightly (44%), where always saying “no selectivity” gets 25."], "members": [{"member": "BuSH [butanethiol]", "note": "It binds more strongly beyond a barrier to its entry. It's held by a transfer of charge, with no bond, and so this depends on its coverage.", "r²SCAN+rVV10": -2.05, "rev-vdW-DF2": -1.66, "optB88-vdW": -1.91}, {"member": "SiMe₃(NMe₂) [(dimethylamino)trimethylsilane]", "r²SCAN+rVV10": -6.84, "rev-vdW-DF2": -6.06, "optB88-vdW": -6.1}, {"member": "aniline", "note": "It's held by a transfer of charge, with no bond, and so this depends on its coverage.", "r²SCAN+rVV10": -2.49, "rev-vdW-DF2": -2.01, "optB88-vdW": -2.27}], "agreement": {"margin": 0.1, "all methods": {"on_each_member's_sign": {"agree": 3, "disagree": 0}, "on_each_pair's_order": {"agree": 3, "disagree": 0}}, "rev-vdW-DF2 against r²SCAN+rVV10": {"on_each_member's_sign": {"agree": 3, "disagree": 0}, "on_each_pair's_order": {"agree": 3, "disagree": 0}, "mean_difference": 0.55, "mean_absolute_difference_as_percent_of_the_mean_size": 14.5, "mean_absolute_difference_in_changes_between_members_as_percent_of_their_mean_size": 8.1}, "optB88-vdW against r²SCAN+rVV10": {"on_each_member's_sign": {"agree": 3, "disagree": 0}, "on_each_pair's_order": {"agree": 3, "disagree": 0}, "mean_difference": 0.367, "mean_absolute_difference_as_percent_of_the_mean_size": 9.7, "mean_absolute_difference_in_changes_between_members_as_percent_of_their_mean_size": 12.5}}}, {"quantity": "the whole precursor's adsorption energy on the layer with one molecule missing, in eV", "methods_and_checks": ["Plane-wave PAW DFT on slabs in the DFT code. Learned potentials proposed the structures, r²SCAN+rVV10 converged them, and any other method is a single point on those. Energies have no zero-point terms. Each member has the fastest of its searched reactions, by transition-state theory at 250 °C and 10 Pa, so the sort can change along the series. A product can fall back until its by-product leaves, or until a further step uses it up, which is assumed to take a second. An H atom that splits off an arriving molecule on a metal is assumed not to return. The layer is one packing in a small periodic cell, on an ideal slab, and a missing molecule repeats in every cell. A real layer has a range of gaps, and boundaries and dirt, and can spread aside to make room. A co-reactant can also change it, as by hydrolysing a silane's remaining ligands. So these numbers don't say whether a real film grows. No barrier in a layer has been checked against a measurement. Forty cases on layers were searched again, from another seed and with twice the effort. In r²SCAN+rVV10, 76 bound states moved by 0.06 eV on average (5% of the binding), and three were lower by 0.2 to 0.9 eV. 126 reactions' tops moved by 0.15 eV (13% of their mean distance from the gas's level): 12 were lower by 0.2 to 1.3 eV, and 14 higher by 0.2 to 1.0. So the fastest rate at 250 °C moved over a hundredfold on 17 of 75 faces. Both searches share their potentials and their rules for sites, and can miss the same path. These are calculated steps on ideal slabs, and no forecast of whether or where a film grows, even where the methods agree. A rule that we built on such steps called 22 of 50 published cases of selective deposition rightly (44%), where always saying “no selectivity” gets 25."], "members": [{"member": "BuSH [butanethiol]", "note": "It binds more strongly beyond a barrier to its entry. It's held by a transfer of charge, with no bond, and so this depends on its coverage.", "r²SCAN+rVV10": -2.31, "rev-vdW-DF2": -1.91, "optB88-vdW": -2.25}, {"member": "SiMe₃(NMe₂) [(dimethylamino)trimethylsilane]", "r²SCAN+rVV10": -8.86, "rev-vdW-DF2": -7.82, "optB88-vdW": -7.68}, {"member": "aniline", "r²SCAN+rVV10": -7.59, "rev-vdW-DF2": -6.62, "optB88-vdW": -6.61}], "agreement": {"margin": 0.1, "all methods": {"on_each_member's_sign": {"agree": 3, "disagree": 0}, "on_each_pair's_order": {"agree": 3, "disagree": 0}}, "rev-vdW-DF2 against r²SCAN+rVV10": {"on_each_member's_sign": {"agree": 3, "disagree": 0}, "on_each_pair's_order": {"agree": 3, "disagree": 0}, "mean_difference": 0.803, "mean_absolute_difference_as_percent_of_the_mean_size": 12.8, "mean_absolute_difference_in_changes_between_members_as_percent_of_their_mean_size": 9.8}, "optB88-vdW against r²SCAN+rVV10": {"on_each_member's_sign": {"agree": 3, "disagree": 0}, "on_each_pair's_order": {"agree": 3, "disagree": 0}, "mean_difference": 0.74, "mean_absolute_difference_as_percent_of_the_mean_size": 11.8, "mean_absolute_difference_in_changes_between_members_as_percent_of_their_mean_size": 17.1}}}, {"quantity": "the energy of the fastest reaction's top on the layer with one molecule missing, from the reactants, in eV", "methods_and_checks": ["Plane-wave PAW DFT on slabs in the DFT code. Learned potentials proposed the structures, r²SCAN+rVV10 converged them, and any other method is a single point on those. Energies have no zero-point terms. Each member has the fastest of its searched reactions, by transition-state theory at 250 °C and 10 Pa, so the sort can change along the series. A product can fall back until its by-product leaves, or until a further step uses it up, which is assumed to take a second. An H atom that splits off an arriving molecule on a metal is assumed not to return. The layer is one packing in a small periodic cell, on an ideal slab, and a missing molecule repeats in every cell. A real layer has a range of gaps, and boundaries and dirt, and can spread aside to make room. A co-reactant can also change it, as by hydrolysing a silane's remaining ligands. So these numbers don't say whether a real film grows. No barrier in a layer has been checked against a measurement. Forty cases on layers were searched again, from another seed and with twice the effort. In r²SCAN+rVV10, 76 bound states moved by 0.06 eV on average (5% of the binding), and three were lower by 0.2 to 0.9 eV. 126 reactions' tops moved by 0.15 eV (13% of their mean distance from the gas's level): 12 were lower by 0.2 to 1.3 eV, and 14 higher by 0.2 to 1.0. So the fastest rate at 250 °C moved over a hundredfold on 17 of 75 faces. Both searches share their potentials and their rules for sites, and can miss the same path. These are calculated steps on ideal slabs, and no forecast of whether or where a film grows, even where the methods agree. A rule that we built on such steps called 22 of 50 published cases of selective deposition rightly (44%), where always saying “no selectivity” gets 25."], "members": [{"member": "BuSH [butanethiol]", "note": "MoCl₅ → MoCl₅*, between the inhibitors. Its top is a constrained structure, and no saddle. Somewhere on its path inhibitors have moved across the face, with no barrier calculated for that.", "r²SCAN+rVV10": -1.78, "rev-vdW-DF2": -1.36, "optB88-vdW": -1.77}, {"member": "SiMe₃(NMe₂) [(dimethylamino)trimethylsilane]", "note": "MoCl₅ → MoCl₄* + Cl*.", "r²SCAN+rVV10": -8.82, "rev-vdW-DF2": -7.78, "optB88-vdW": -7.67}, {"member": "aniline", "note": "MoCl₅ → its products* (Mo–Cl parted). It's taken to have no barrier, which DFT didn't test."}], "agreement": {"margin": 0.1, "all methods": {"on_each_member's_sign": {"agree": 2, "disagree": 0}, "on_each_pair's_order": {"agree": 1, "disagree": 0}}, "rev-vdW-DF2 against r²SCAN+rVV10": {"on_each_member's_sign": {"agree": 2, "disagree": 0}, "on_each_pair's_order": {"agree": 1, "disagree": 0}, "mean_difference": 0.73, "mean_absolute_difference_as_percent_of_the_mean_size": 13.8, "mean_absolute_difference_in_changes_between_members_as_percent_of_their_mean_size": 8.8}, "optB88-vdW against r²SCAN+rVV10": {"on_each_member's_sign": {"agree": 2, "disagree": 0}, "on_each_pair's_order": {"agree": 1, "disagree": 0}, "mean_difference": 0.58, "mean_absolute_difference_as_percent_of_the_mean_size": 10.9, "mean_absolute_difference_in_changes_between_members_as_percent_of_their_mean_size": 16.2}}}]}